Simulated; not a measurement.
{"material": "amorphous Hf₀.₆Sn₀.₄O₂ on GaN", "family": "amorphous insulators on GaN and silicon carbide", "design": {"channel": "GaN", "host": "Hf", "guest": "Sn", "share": 0.4, "nitrogen": 0}, "what": "one periodic stack of amorphous Hf₀.₆Sn₀.₄O₂ and GaN(0001), with two interfaces", "formula": "Ga120Hf21Sn14H18N120O79", "method": "Quenched from the melt with the learned potential PET-MAD, and partly relaxed in r²SCAN with the channel's inner planes held. The barriers use this stack's line-up, HSE06 edges for the channel, and dielectric-dependent PBE0 edges for the vibrating glass. The channel is two mirrored halves, whose backs are capped with hydrogen and face each other across a gap.", "check_against_measurements": {"summary": "Barriers for holes were compared with 18 photoemission values from three groups, mostly of simple oxides on GaN. A change of insulator within one group's values was 0.63 eV off, against 1.03 eV for predicting no change, but among the metal oxides alone it was hardly better than predicting no change. Barriers for electrons failed the same check (1.6 eV off, no better than no change), and oxynitrides, the interface's own dipole and the other properties are unchecked.", "properties": {"barrier for holes": {"bar": "missed, with an error in a change of 0.63 eV, where 0.5 was allowed and predicting no change gives 1.03", "least_change_taken_as_resolved": "0.65 eV"}}, "failed": {"barrier for electrons": "an error in a change of 1.63 eV, against a bar of 0.50 and 1.60 for predicting no change"}}, "known_limit": "Against 12 measured cases on GaN and SiC, ten of this method's conduction edges were within about 0.8 eV, as often high as low. MgO's was about 3 eV too low, and that of an oxide of Al and Ti 1.5 eV too high. So a change in the barrier for electrons between insulators was no better than predicting none.", "caveats": ["By our own rule, a cell is partly crystallised if its cations' strongest Bragg peak is over half a perfect crystal's. Glassy ones have 0.15 to 0.4 of it, and some lie between.", "The hybrid's gaps of these glasses can miss those of real films by about 2 eV either way. Silica's is 9.9 eV against a measured 8.9 (Afanas'ev and Stesmans, 2000), and MgO's barriers on GaN are 2.3 eV for holes and 0.1 for electrons, against a measured 1.2 and 2.8 (Supardan and colleagues, 2019)."], "against_photoemission": "This very pair wasn't compared. In the check's HfO₂ on GaN, the barrier for holes is 0.31 eV above the median of 2 series of measurements (whose values span 1.3 eV). This design may miss by another amount.", "quench_ps": 13.8, "partly_crystallised": false, "strongest_bragg_peak_of_the_cations": 0.317, "barriers_ev": {"electrons": 0.453, "holes": 0.994}, "r2scan_gap_at_one_k_point_ev": 0.011, "largest_force_left_ev_angstrom": 0.095, "structure_from_learned_potential": {"lattice_angstrom": [[9.567, 5.524, 0.0], [-9.567, 5.524, 0.0], [0.0, 0.0, 46.654]], "sites_fractional": [["Ga", 0.0009, 0.506, 0.5983], ["Ga", 0.1691, 0.8379, 0.6002], ["Ga", 0.9986, 0.9996, 0.6026], ["Ga", 0.1602, 0.331, 0.6016], ["Ga", 0.3291, 0.6644, 0.6019], ["Ga", 0.3321, 0.169, 0.6022], ["Ga", 0.4955, 0.4993, 0.6026], ["Ga", 0.6647, 0.8363, 0.6021], ["Ga", 0.4946, 0.0044, 0.603], ["Ga", 0.6614, 0.3331, 0.6022], ["Ga", 0.8303, 0.6688, 0.6008], ["Ga", 0.8301, 0.1694, 0.6014], ["N", 0.1693, 0.6705, 0.5861], ["N", 0.334, 0.0055, 0.5865], ["N", 0.1637, 0.1664, 0.5882], ["N", 0.328, 0.4981, 0.5877], ["N", 0.496, 0.8349, 0.5893], ["N", 0.4987, 0.3366, 0.5875], ["N", 0.662, 0.6686, 0.588], ["N", 0.8323, 0.0022, 0.5877], ["N", 0.6638, 0.1684, 0.5876], ["N", 0.8286, 0.5004, 0.5872], ["N", 0.999, 0.8336, 0.5874], ["N", 0.9969, 0.3354, 0.5872], ["Ga", 0.1679, 0.6677, 0.5452], ["Ga", 0.3342, 0.0013, 0.5458], ["Ga", 0.1665, 0.1663, 0.5464], ["Ga", 0.3328, 0.4997, 0.5462], ["Ga", 0.4994, 0.8339, 0.5468], ["Ga", 0.4999, 0.3337, 0.5463], ["Ga", 0.6655, 0.6667, 0.5463], ["Ga", 0.8334, 0.0002, 0.5462], ["Ga", 0.6662, 0.167, 0.5462], ["Ga", 0.8317, 0.4996, 0.5458], ["Ga", 0.0001, 0.8335, 0.546], ["Ga", 0.9997, 0.3331, 0.5457], ["N", 0.0, 0.5, 0.532], ["N", 0.1667, 0.8333, 0.532], ["N", 0.0, 0.0, 0.532], ["N", 0.1667, 0.3333, 0.532], ["N", 0.3333, 0.6667, 0.532], ["N", 0.3333, 0.1667, 0.532], ["N", 0.5, 0.5, 0.532], ["N", 0.6667, 0.8333, 0.532], ["N", 0.5, 0.0, 0.532], ["N", 0.6667, 0.3333, 0.532], ["N", 0.8333, 0.6667, 0.532], ["N", 0.8333, 0.1667, 0.532], ["Ga", 0.0, 0.5, 0.4901], ["Ga", 0.1667, 0.8333, 0.4901], ["Ga", 0.0, 0.0, 0.4901], ["Ga", 0.1667, 0.3333, 0.4901], ["Ga", 0.3333, 0.6667, 0.4901], ["Ga", 0.3333, 0.1667, 0.4901], ["Ga", 0.5, 0.5, 0.4901], ["Ga", 0.6667, 0.8333, 0.4901], ["Ga", 0.5, 0.0, 0.4901], ["Ga", 0.6667, 0.3333, 0.4901], ["Ga", 0.8333, 0.6667, 0.4901], ["Ga", 0.8333, 0.1667, 0.4901], ["N", 0.1667, 0.6667, 0.4763], ["N", 0.3333, 1.0, 0.4763], ["N", 0.1667, 0.1667, 0.4763], ["N", 0.3333, 0.5, 0.4763], ["N", 0.5, 0.8333, 0.4763], ["N", 0.5, 0.3333, 0.4763], ["N", 0.6667, 0.6667, 0.4763], ["N", 0.8333, 1.0, 0.4763], ["N", 0.6667, 0.1667, 0.4763], ["N", 0.8333, 0.5, 0.4763], ["N", 0.0, 0.8333, 0.4763], ["N", 1.0, 0.3333, 0.4763], ["Ga", 0.1667, 0.6667, 0.4344], ["Ga", 0.3333, 1.0, 0.4344], ["Ga", 0.1667, 0.1667, 0.4344], ["Ga", 0.3333, 0.5, 0.4344], ["Ga", 0.5, 0.8333, 0.4344], ["Ga", 0.5, 0.3333, 0.4344], ["Ga", 0.6667, 0.6667, 0.4344], ["Ga", 0.8333, 1.0, 0.4344], ["Ga", 0.6667, 0.1667, 0.4344], ["Ga", 0.8333, 0.5, 0.4344], ["Ga", 0.0, 0.8333, 0.4344], ["Ga", 1.0, 0.3333, 0.4344], ["N", 0.0, 0.5, 0.4207], ["N", 0.1667, 0.8333, 0.4207], ["N", 0.0, 0.0, 0.4207], ["N", 0.1667, 0.3333, 0.4207], ["N", 0.3333, 0.6667, 0.4207], ["N", 0.3333, 0.1667, 0.4207], ["N", 0.5, 0.5, 0.4207], ["N", 0.6667, 0.8333, 0.4207], ["N", 0.5, 0.0, 0.4207], ["N", 0.6667, 0.3333, 0.4207], ["N", 0.8333, 0.6667, 0.4207], ["N", 0.8333, 0.1667, 0.4207], ["Ga", 0.0, 0.5, 0.3787], ["Ga", 0.1667, 0.8333, 0.3787], ["Ga", 0.0, 0.0, 0.3787], ["Ga", 0.1667, 0.3333, 0.3787], ["Ga", 0.3333, 0.6667, 0.3787], ["Ga", 0.3333, 0.1667, 0.3787], ["Ga", 0.5, 0.5, 0.3787], ["Ga", 0.6667, 0.8333, 0.3787], ["Ga", 0.5, 0.0, 0.3787], ["Ga", 0.6667, 0.3333, 0.3787], ["Ga", 0.8333, 0.6667, 0.3787], ["Ga", 0.8333, 0.1667, 0.3787], ["N", 0.1667, 0.6667, 0.365], ["N", 0.3333, 1.0, 0.365], ["N", 0.1667, 0.1667, 0.365], ["N", 0.3333, 0.5, 0.365], ["N", 0.5, 0.8333, 0.365], ["N", 0.5, 0.3333, 0.365], ["N", 0.6667, 0.6667, 0.365], ["N", 0.8333, 1.0, 0.365], ["N", 0.6667, 0.1667, 0.365], ["N", 0.8333, 0.5, 0.365], ["N", 0.0, 0.8333, 0.365], ["N", 1.0, 0.3333, 0.365], ["H", 0.3333, 1.0, 0.3431], ["H", 0.1667, 0.1667, 0.3431], ["H", 0.3333, 0.5, 0.3431], ["H", 0.5, 0.8333, 0.3431], ["H", 0.6667, 0.6667, 0.3431], ["H", 0.6667, 0.1667, 0.3431], ["H", 0.8333, 0.5, 0.3431], ["H", 0.0, 0.8333, 0.3431], ["H", 1.0, 0.3333, 0.3431], ["Ga", 0.0019, 0.5012, 0.9994], ["Ga", 0.1635, 0.8341, 0.9997], ["Ga", 0.998, 0.0011, 0.9987], ["Ga", 0.1664, 0.3359, 0.9995], ["Ga", 0.3373, 0.6722, 0.9996], ["Ga", 0.3323, 0.1681, 0.0005], ["Ga", 0.5017, 0.5016, 1.0], ["Ga", 0.667, 0.8337, 0.0003], ["Ga", 0.497, 0.9997, 0.0015], ["Ga", 0.6669, 0.3339, 0.0009], ["Ga", 0.8327, 0.6674, 0.9983], ["Ga", 0.8315, 0.1655, 0.0005], ["N", 0.167, 0.6687, 0.0133], ["N", 0.3295, 0.9996, 0.0142], ["N", 0.165, 0.1677, 0.0133], ["N", 0.3337, 0.503, 0.0133], ["N", 0.5009, 0.8361, 0.0147], ["N", 0.4999, 0.3328, 0.0144], ["N", 0.6691, 0.6671, 0.014], ["N", 0.8334, 0.0011, 0.014], ["N", 0.6654, 0.1667, 0.0142], ["N", 0.8346, 0.5016, 0.0133], ["N", 0.9977, 0.8338, 0.0135], ["N", 0.9978, 0.334, 0.0141], ["Ga", 0.1669, 0.667, 0.0551], ["Ga", 0.3325, 0.9998, 0.0556], ["Ga", 0.1661, 0.1665, 0.0551], ["Ga", 0.3335, 0.5005, 0.055], ["Ga", 0.5002, 0.8334, 0.0558], ["Ga", 0.5, 0.3333, 0.0557], ["Ga", 0.6676, 0.6667, 0.0553], ["Ga", 0.8336, 0.0, 0.0554], ["Ga", 0.6668, 0.1668, 0.0557], ["Ga", 0.834, 0.5009, 0.0551], ["Ga", 0.9995, 0.8333, 0.055], ["Ga", 0.9998, 0.3336, 0.0554], ["N", 0.0, 0.5, 0.0694], ["N", 0.1667, 0.8333, 0.0694], ["N", 0.0, 0.0, 0.0694], ["N", 0.1667, 0.3333, 0.0694], ["N", 0.3333, 0.6667, 0.0694], ["N", 0.3333, 0.1667, 0.0694], ["N", 0.5, 0.5, 0.0694], ["N", 0.6667, 0.8333, 0.0694], ["N", 0.5, 0.0, 0.0694], ["N", 0.6667, 0.3333, 0.0694], ["N", 0.8333, 0.6667, 0.0694], ["N", 0.8333, 0.1667, 0.0694], ["Ga", 0.0, 0.5, 0.1113], ["Ga", 0.1667, 0.8333, 0.1113], ["Ga", 0.0, 0.0, 0.1113], ["Ga", 0.1667, 0.3333, 0.1113], ["Ga", 0.3333, 0.6667, 0.1113], ["Ga", 0.3333, 0.1667, 0.1113], ["Ga", 0.5, 0.5, 0.1113], ["Ga", 0.6667, 0.8333, 0.1113], ["Ga", 0.5, 0.0, 0.1113], ["Ga", 0.6667, 0.3333, 0.1113], ["Ga", 0.8333, 0.6667, 0.1113], ["Ga", 0.8333, 0.1667, 0.1113], ["N", 0.1667, 0.6667, 0.1251], ["N", 0.3333, 1.0, 0.1251], ["N", 0.1667, 0.1667, 0.1251], ["N", 0.3333, 0.5, 0.1251], ["N", 0.5, 0.8333, 0.1251], ["N", 0.5, 0.3333, 0.1251], ["N", 0.6667, 0.6667, 0.1251], ["N", 0.8333, 1.0, 0.1251], ["N", 0.6667, 0.1667, 0.1251], ["N", 0.8333, 0.5, 0.1251], ["N", 0.0, 0.8333, 0.1251], ["N", 1.0, 0.3333, 0.1251], ["Ga", 0.1667, 0.6667, 0.167], ["Ga", 0.3333, 1.0, 0.167], ["Ga", 0.1667, 0.1667, 0.167], ["Ga", 0.3333, 0.5, 0.167], ["Ga", 0.5, 0.8333, 0.167], ["Ga", 0.5, 0.3333, 0.167], ["Ga", 0.6667, 0.6667, 0.167], ["Ga", 0.8333, 1.0, 0.167], ["Ga", 0.6667, 0.1667, 0.167], ["Ga", 0.8333, 0.5, 0.167], ["Ga", 0.0, 0.8333, 0.167], ["Ga", 1.0, 0.3333, 0.167], ["N", 0.0, 0.5, 0.1807], ["N", 0.1667, 0.8333, 0.1807], ["N", 0.0, 0.0, 0.1807], ["N", 0.1667, 0.3333, 0.1807], ["N", 0.3333, 0.6667, 0.1807], ["N", 0.3333, 0.1667, 0.1807], ["N", 0.5, 0.5, 0.1807], ["N", 0.6667, 0.8333, 0.1807], ["N", 0.5, 0.0, 0.1807], ["N", 0.6667, 0.3333, 0.1807], ["N", 0.8333, 0.6667, 0.1807], ["N", 0.8333, 0.1667, 0.1807], ["Ga", 0.0, 0.5, 0.2227], ["Ga", 0.1667, 0.8333, 0.2227], ["Ga", 0.0, 0.0, 0.2227], ["Ga", 0.1667, 0.3333, 0.2227], ["Ga", 0.3333, 0.6667, 0.2227], ["Ga", 0.3333, 0.1667, 0.2227], ["Ga", 0.5, 0.5, 0.2227], ["Ga", 0.6667, 0.8333, 0.2227], ["Ga", 0.5, 0.0, 0.2227], ["Ga", 0.6667, 0.3333, 0.2227], ["Ga", 0.8333, 0.6667, 0.2227], ["Ga", 0.8333, 0.1667, 0.2227], ["N", 0.1667, 0.6667, 0.2364], ["N", 0.3333, 1.0, 0.2364], ["N", 0.1667, 0.1667, 0.2364], ["N", 0.3333, 0.5, 0.2364], ["N", 0.5, 0.8333, 0.2364], ["N", 0.5, 0.3333, 0.2364], ["N", 0.6667, 0.6667, 0.2364], ["N", 0.8333, 1.0, 0.2364], ["N", 0.6667, 0.1667, 0.2364], ["N", 0.8333, 0.5, 0.2364], ["N", 0.0, 0.8333, 0.2364], ["N", 1.0, 0.3333, 0.2364], ["H", 0.3333, 1.0, 0.2583], ["H", 0.1667, 0.1667, 0.2583], ["H", 0.3333, 0.5, 0.2583], ["H", 0.5, 0.8333, 0.2583], ["H", 0.6667, 0.6667, 0.2583], ["H", 0.6667, 0.1667, 0.2583], ["H", 0.8333, 0.5, 0.2583], ["H", 0.0, 0.8333, 0.2583], ["H", 1.0, 0.3333, 0.2583], ["O", 0.1798, 0.4719, 0.8017], ["O", 0.6655, 0.4923, 0.7998], ["Hf", 0.0877, 0.5556, 0.8305], ["O", 0.5078, 0.4928, 0.9618], ["O", 0.3484, 0.1176, 0.7574], ["Hf", 0.1334, 0.8139, 0.8767], ["O", 0.5884, 0.377, 0.857], ["Hf", 0.4155, 0.1896, 0.8434], ["O", 0.1742, 0.6946, 0.7993], ["O", 0.2877, 0.8357, 0.91], ["O", 0.958, 0.5215, 0.7355], ["O", 0.5382, 0.872, 0.6947], ["O", 0.5161, 0.1773, 0.8105], ["O", 0.9959, 0.988, 0.6414], ["Hf", 0.6569, 0.0115, 0.6679], ["O", 0.8202, 0.1638, 0.9608], ["O", 0.6769, 0.8571, 0.6418], ["O", 0.2302, 0.647, 0.6967], ["O", 0.8481, 0.0347, 0.6839], ["O", 0.3504, 0.6233, 0.9095], ["Hf", 0.5001, 0.2769, 0.7768], ["O", 0.6789, 0.475, 0.9132], ["Sn", 0.3284, 0.0034, 0.9365], ["O", 0.4693, 0.8504, 0.8046], ["O", 0.8242, 0.3121, 0.9176], ["O", 0.191, 0.9911, 0.8546], ["Hf", 0.9931, 0.2818, 0.9336], ["O", 0.6548, 0.2849, 0.7522], ["Hf", 0.2483, 0.424, 0.8899], ["Hf", 0.9216, 0.6809, 0.7227], ["O", 0.9443, 0.8724, 0.8917], ["Sn", 0.5002, 0.3424, 0.9386], ["O", 0.726, 0.8164, 0.8014], ["O", 0.8855, 0.4262, 0.8227], ["O", 0.8178, 0.6678, 0.6403], ["Hf", 0.4732, 0.1746, 0.6702], ["O", 0.2676, 0.5548, 0.7449], ["Sn", 0.1706, 0.7014, 0.661], ["O", 0.6496, 0.8161, 0.9626], ["O", 0.4053, 0.3889, 0.907], ["O", 0.3432, 0.1712, 0.9609], ["Hf", 0.5778, 0.5381, 0.8837], ["Sn", 0.7658, 0.8486, 0.8442], ["O", 0.9818, 0.6524, 0.8528], ["O", 0.6743, 0.3372, 0.9607], ["O", 0.6074, 0.861, 0.8593], ["Sn", 0.8347, 0.8483, 0.6631], ["O", 0.2477, 0.255, 0.86], ["Hf", 0.199, 0.6487, 0.9308], ["Hf", 0.9758, 0.2397, 0.6729], ["O", 0.7523, 0.4758, 0.7015], ["O", 0.9819, 0.9804, 0.9599], ["Hf", 0.8371, 0.5079, 0.661], ["O", 0.3555, 0.1771, 0.6401], ["Hf", 0.8508, 0.5016, 0.9328], ["Sn", 0.3207, 0.4798, 0.6636], ["O", 0.9332, 0.0301, 0.8458], ["Sn", 0.0962, 0.4667, 0.7208], ["O", 0.1553, 0.4412, 0.8544], ["Sn", 0.7724, 0.5054, 0.8354], ["Hf", 0.2982, 0.4157, 0.8256], ["Hf", 0.5843, 0.5093, 0.7138], ["O", 0.2499, 0.7415, 0.8555], ["Sn", 0.6554, 0.1452, 0.9353], ["O", 0.6701, 0.3485, 0.6419], ["O", 0.3012, 0.636, 0.642], ["O", 0.7821, 0.7264, 0.6965], ["O", 0.0114, 0.5079, 0.9594], ["O", 0.3457, 0.7037, 0.9608], ["O", 0.3458, 0.0115, 0.6944], ["O", 0.9362, 0.2665, 0.724], ["O", 0.2221, 0.861, 0.6374], ["O", 0.1387, 0.3309, 0.9614], ["Hf", 0.6195, 0.6229, 0.7793], ["O", 0.0142, 0.6721, 0.9133], ["O", 0.4179, 0.5246, 0.86], ["O", 0.478, 0.5011, 0.6412], ["O", 0.0042, 0.6848, 0.6829], ["O", 0.4566, 0.5798, 0.6979], ["O", 0.4979, 0.4469, 0.7529], ["O", 0.1709, 0.372, 0.6932], ["O", 0.453, 0.0445, 0.8609], ["O", 0.4412, 0.5815, 0.8017], ["O", 0.3591, 0.8292, 0.7474], ["O", 0.6398, 0.7096, 0.9054], ["O", 0.4896, 0.0161, 0.9622], ["O", 0.657, 0.1726, 0.691], ["Hf", 0.319, 0.6641, 0.783], ["Sn", 0.6515, 0.9444, 0.7782], ["O", 0.834, 0.1751, 0.6406], ["O", 0.5426, 0.7449, 0.7555], ["O", 0.1625, 0.8471, 0.9597], ["O", 0.9296, 0.3955, 0.6809], ["O", 0.3631, 0.2893, 0.8093], ["Sn", 0.42, 0.7212, 0.7199], ["Hf", 0.5406, 0.78, 0.9283], ["Hf", 0.9854, 0.8479, 0.9337], ["O", 0.6134, 0.9729, 0.9151], ["O", 0.0086, 0.5532, 0.6363], ["O", 0.0855, 0.846, 0.7363], ["O", 0.143, 0.3277, 0.6413], ["O", 0.4828, 0.3293, 0.6943], ["O", 0.5246, 0.0359, 0.6418], ["Hf", 0.7797, 0.3165, 0.7207], ["O", 0.7272, 0.6544, 0.8516], ["O", 0.0722, 0.2121, 0.9032], ["O", 0.0989, 0.4595, 0.911], ["Sn", 0.2889, 0.955, 0.734], ["Sn", 0.4515, 0.8815, 0.8462], ["Sn", 0.082, 0.072, 0.8752], ["O", 0.4976, 0.173, 0.9178], ["O", 0.751, 0.6412, 0.7463], ["O", 0.8593, 0.6645, 0.9586], ["O", 0.1724, 0.9889, 0.912]]}, "structure_after_r2scan": {"lattice_angstrom": [[9.567, 5.524, 0.0], [-9.567, 5.524, 0.0], [0.0, 0.0, 46.654]], "sites_fractional": [["Ga", 0.003, 0.5054, 0.5983], ["Ga", 0.1716, 0.8374, 0.6003], ["Ga", 0.0004, 0.9983, 0.6026], ["Ga", 0.1621, 0.3302, 0.6015], ["Ga", 0.3315, 0.664, 0.6018], ["Ga", 0.3346, 0.1685, 0.6023], ["Ga", 0.4975, 0.4989, 0.6021], ["Ga", 0.667, 0.8354, 0.602], ["Ga", 0.4977, 0.0033, 0.603], ["Ga", 0.6642, 0.3326, 0.6022], ["Ga", 0.8322, 0.6673, 0.6008], ["Ga", 0.8325, 0.1686, 0.6015], ["N", 0.1716, 0.6699, 0.5861], ["N", 0.3365, 0.0047, 0.5867], ["N", 0.1656, 0.1652, 0.5883], ["N", 0.3297, 0.4975, 0.5877], ["N", 0.4982, 0.834, 0.5892], ["N", 0.5007, 0.3354, 0.5875], ["N", 0.6641, 0.6675, 0.5879], ["N", 0.8342, 0.0013, 0.5878], ["N", 0.6659, 0.1674, 0.5877], ["N", 0.8307, 0.4996, 0.5872], ["N", 0.0011, 0.8323, 0.5875], ["N", 0.9987, 0.3347, 0.5873], ["Ga", 0.1681, 0.6677, 0.5451], ["Ga", 0.3345, 0.0013, 0.5457], ["Ga", 0.1667, 0.1661, 0.5464], ["Ga", 0.3328, 0.4996, 0.5461], ["Ga", 0.4997, 0.8338, 0.5467], ["Ga", 0.5002, 0.3335, 0.5462], ["Ga", 0.6659, 0.6666, 0.5462], ["Ga", 0.8337, 0.0002, 0.5462], ["Ga", 0.6664, 0.1669, 0.5463], ["Ga", 0.832, 0.4995, 0.5457], ["Ga", 0.0002, 0.8334, 0.5459], ["Ga", 0.9998, 0.3329, 0.5457], ["N", 0.0, 0.5, 0.532], ["N", 0.1667, 0.8333, 0.532], ["N", 0.0, 0.0, 0.532], ["N", 0.1667, 0.3333, 0.532], ["N", 0.3333, 0.6667, 0.532], ["N", 0.3333, 0.1667, 0.532], ["N", 0.5, 0.5, 0.532], ["N", 0.6667, 0.8333, 0.532], ["N", 0.5, 0.0, 0.532], ["N", 0.6667, 0.3333, 0.532], ["N", 0.8333, 0.6667, 0.532], ["N", 0.8333, 0.1667, 0.532], ["Ga", 0.0, 0.5, 0.4901], ["Ga", 0.1667, 0.8333, 0.4901], ["Ga", 0.0, 0.0, 0.4901], ["Ga", 0.1667, 0.3333, 0.4901], ["Ga", 0.3333, 0.6667, 0.4901], ["Ga", 0.3333, 0.1667, 0.4901], ["Ga", 0.5, 0.5, 0.4901], ["Ga", 0.6667, 0.8333, 0.4901], ["Ga", 0.5, 0.0, 0.4901], ["Ga", 0.6667, 0.3333, 0.4901], ["Ga", 0.8333, 0.6667, 0.4901], ["Ga", 0.8333, 0.1667, 0.4901], ["N", 0.1667, 0.6667, 0.4763], ["N", 0.3333, 1.0, 0.4763], ["N", 0.1667, 0.1667, 0.4763], ["N", 0.3333, 0.5, 0.4763], ["N", 0.5, 0.8333, 0.4763], ["N", 0.5, 0.3333, 0.4763], ["N", 0.6667, 0.6667, 0.4763], ["N", 0.8333, 1.0, 0.4763], ["N", 0.6667, 0.1667, 0.4763], ["N", 0.8333, 0.5, 0.4763], ["N", 0.0, 0.8333, 0.4763], ["N", 1.0, 0.3333, 0.4763], ["Ga", 0.1667, 0.6667, 0.4344], ["Ga", 0.3333, 1.0, 0.4344], ["Ga", 0.1667, 0.1667, 0.4344], ["Ga", 0.3333, 0.5, 0.4344], ["Ga", 0.5, 0.8333, 0.4344], ["Ga", 0.5, 0.3333, 0.4344], ["Ga", 0.6667, 0.6667, 0.4344], ["Ga", 0.8333, 1.0, 0.4344], ["Ga", 0.6667, 0.1667, 0.4344], ["Ga", 0.8333, 0.5, 0.4344], ["Ga", 0.0, 0.8333, 0.4344], ["Ga", 1.0, 0.3333, 0.4344], ["N", 0.0, 0.5, 0.4207], ["N", 0.1667, 0.8333, 0.4207], ["N", 0.0, 0.0, 0.4207], ["N", 0.1667, 0.3333, 0.4207], ["N", 0.3333, 0.6667, 0.4207], ["N", 0.3333, 0.1667, 0.4207], ["N", 0.5, 0.5, 0.4207], ["N", 0.6667, 0.8333, 0.4207], ["N", 0.5, 0.0, 0.4207], ["N", 0.6667, 0.3333, 0.4207], ["N", 0.8333, 0.6667, 0.4207], ["N", 0.8333, 0.1667, 0.4207], ["Ga", 0.0, 0.5, 0.3787], ["Ga", 0.1667, 0.8333, 0.3787], ["Ga", 0.0, 0.0, 0.3787], ["Ga", 0.1667, 0.3333, 0.3787], ["Ga", 0.3333, 0.6667, 0.3787], ["Ga", 0.3333, 0.1667, 0.3787], ["Ga", 0.5, 0.5, 0.3787], ["Ga", 0.6667, 0.8333, 0.3787], ["Ga", 0.5, 0.0, 0.3787], ["Ga", 0.6667, 0.3333, 0.3787], ["Ga", 0.8333, 0.6667, 0.3787], ["Ga", 0.8333, 0.1667, 0.3787], ["N", 0.1667, 0.6667, 0.365], ["N", 0.3333, 1.0, 0.365], ["N", 0.1667, 0.1667, 0.365], ["N", 0.3333, 0.5, 0.365], ["N", 0.5, 0.8333, 0.365], ["N", 0.5, 0.3333, 0.365], ["N", 0.6667, 0.6667, 0.365], ["N", 0.8333, 1.0, 0.365], ["N", 0.6667, 0.1667, 0.365], ["N", 0.8333, 0.5, 0.365], ["N", 0.0, 0.8333, 0.365], ["N", 1.0, 0.3333, 0.365], ["H", 0.3333, 1.0, 0.3431], ["H", 0.1667, 0.1667, 0.3431], ["H", 0.3333, 0.5, 0.3431], ["H", 0.5, 0.8333, 0.3431], ["H", 0.6667, 0.6667, 0.3431], ["H", 0.6667, 0.1667, 0.3431], ["H", 0.8333, 0.5, 0.3431], ["H", 0.0, 0.8333, 0.3431], ["H", 1.0, 0.3333, 0.3431], ["Ga", 0.0041, 0.4999, 0.9998], ["Ga", 0.1649, 0.8329, 0.0], ["Ga", 0.9984, 0.9987, 0.9984], ["Ga", 0.1667, 0.3329, 0.9999], ["Ga", 0.3381, 0.6704, 0.9998], ["Ga", 0.3336, 0.1664, 0.0005], ["Ga", 0.5023, 0.4998, 0.9997], ["Ga", 0.6677, 0.8316, 0.0002], ["Ga", 0.4987, 0.9983, 0.0014], ["Ga", 0.6683, 0.3324, 0.0012], ["Ga", 0.8341, 0.665, 0.9985], ["Ga", 0.8324, 0.1637, 0.0007], ["N", 0.1686, 0.6678, 0.0135], ["N", 0.3314, 0.9983, 0.0141], ["N", 0.1658, 0.1646, 0.0133], ["N", 0.3343, 0.5007, 0.0132], ["N", 0.502, 0.8344, 0.0146], ["N", 0.501, 0.3313, 0.0143], ["N", 0.6698, 0.6648, 0.0138], ["N", 0.8341, 0.9988, 0.0139], ["N", 0.6664, 0.165, 0.0142], ["N", 0.8361, 0.4998, 0.0134], ["N", 0.9985, 0.8319, 0.0134], ["N", 0.9985, 0.332, 0.0141], ["Ga", 0.167, 0.667, 0.0553], ["Ga", 0.3327, 0.9997, 0.0557], ["Ga", 0.166, 0.166, 0.0551], ["Ga", 0.3334, 0.5001, 0.0551], ["Ga", 0.5003, 0.8332, 0.0558], ["Ga", 0.5, 0.3332, 0.0557], ["Ga", 0.6675, 0.6664, 0.0553], ["Ga", 0.8337, 0.9996, 0.0554], ["Ga", 0.6668, 0.1665, 0.0558], ["Ga", 0.8341, 0.5007, 0.0552], ["Ga", 0.9994, 0.8331, 0.0551], ["Ga", 0.9998, 0.3333, 0.0555], ["N", 0.0, 0.5, 0.0694], ["N", 0.1667, 0.8333, 0.0694], ["N", 0.0, 0.0, 0.0694], ["N", 0.1667, 0.3333, 0.0694], ["N", 0.3333, 0.6667, 0.0694], ["N", 0.3333, 0.1667, 0.0694], ["N", 0.5, 0.5, 0.0694], ["N", 0.6667, 0.8333, 0.0694], ["N", 0.5, 0.0, 0.0694], ["N", 0.6667, 0.3333, 0.0694], ["N", 0.8333, 0.6667, 0.0694], ["N", 0.8333, 0.1667, 0.0694], ["Ga", 0.0, 0.5, 0.1113], ["Ga", 0.1667, 0.8333, 0.1113], ["Ga", 0.0, 0.0, 0.1113], ["Ga", 0.1667, 0.3333, 0.1113], ["Ga", 0.3333, 0.6667, 0.1113], ["Ga", 0.3333, 0.1667, 0.1113], ["Ga", 0.5, 0.5, 0.1113], ["Ga", 0.6667, 0.8333, 0.1113], ["Ga", 0.5, 0.0, 0.1113], ["Ga", 0.6667, 0.3333, 0.1113], ["Ga", 0.8333, 0.6667, 0.1113], ["Ga", 0.8333, 0.1667, 0.1113], ["N", 0.1667, 0.6667, 0.1251], ["N", 0.3333, 1.0, 0.1251], ["N", 0.1667, 0.1667, 0.1251], ["N", 0.3333, 0.5, 0.1251], ["N", 0.5, 0.8333, 0.1251], ["N", 0.5, 0.3333, 0.1251], ["N", 0.6667, 0.6667, 0.1251], ["N", 0.8333, 1.0, 0.1251], ["N", 0.6667, 0.1667, 0.1251], ["N", 0.8333, 0.5, 0.1251], ["N", 0.0, 0.8333, 0.1251], ["N", 1.0, 0.3333, 0.1251], ["Ga", 0.1667, 0.6667, 0.167], ["Ga", 0.3333, 1.0, 0.167], ["Ga", 0.1667, 0.1667, 0.167], ["Ga", 0.3333, 0.5, 0.167], ["Ga", 0.5, 0.8333, 0.167], ["Ga", 0.5, 0.3333, 0.167], ["Ga", 0.6667, 0.6667, 0.167], ["Ga", 0.8333, 1.0, 0.167], ["Ga", 0.6667, 0.1667, 0.167], ["Ga", 0.8333, 0.5, 0.167], ["Ga", 0.0, 0.8333, 0.167], ["Ga", 1.0, 0.3333, 0.167], ["N", 0.0, 0.5, 0.1807], ["N", 0.1667, 0.8333, 0.1807], ["N", 0.0, 0.0, 0.1807], ["N", 0.1667, 0.3333, 0.1807], ["N", 0.3333, 0.6667, 0.1807], ["N", 0.3333, 0.1667, 0.1807], ["N", 0.5, 0.5, 0.1807], ["N", 0.6667, 0.8333, 0.1807], ["N", 0.5, 0.0, 0.1807], ["N", 0.6667, 0.3333, 0.1807], ["N", 0.8333, 0.6667, 0.1807], ["N", 0.8333, 0.1667, 0.1807], ["Ga", 0.0, 0.5, 0.2227], ["Ga", 0.1667, 0.8333, 0.2227], ["Ga", 0.0, 0.0, 0.2227], ["Ga", 0.1667, 0.3333, 0.2227], ["Ga", 0.3333, 0.6667, 0.2227], ["Ga", 0.3333, 0.1667, 0.2227], ["Ga", 0.5, 0.5, 0.2227], ["Ga", 0.6667, 0.8333, 0.2227], ["Ga", 0.5, 0.0, 0.2227], ["Ga", 0.6667, 0.3333, 0.2227], ["Ga", 0.8333, 0.6667, 0.2227], ["Ga", 0.8333, 0.1667, 0.2227], ["N", 0.1667, 0.6667, 0.2364], ["N", 0.3333, 1.0, 0.2364], ["N", 0.1667, 0.1667, 0.2364], ["N", 0.3333, 0.5, 0.2364], ["N", 0.5, 0.8333, 0.2364], ["N", 0.5, 0.3333, 0.2364], ["N", 0.6667, 0.6667, 0.2364], ["N", 0.8333, 1.0, 0.2364], ["N", 0.6667, 0.1667, 0.2364], ["N", 0.8333, 0.5, 0.2364], ["N", 0.0, 0.8333, 0.2364], ["N", 1.0, 0.3333, 0.2364], ["H", 0.3333, 1.0, 0.2583], ["H", 0.1667, 0.1667, 0.2583], ["H", 0.3333, 0.5, 0.2583], ["H", 0.5, 0.8333, 0.2583], ["H", 0.6667, 0.6667, 0.2583], ["H", 0.6667, 0.1667, 0.2583], ["H", 0.8333, 0.5, 0.2583], ["H", 0.0, 0.8333, 0.2583], ["H", 1.0, 0.3333, 0.2583], ["O", 0.1832, 0.4597, 0.8017], ["O", 0.6725, 0.4817, 0.7997], ["Hf", 0.0911, 0.5416, 0.8308], ["O", 0.5108, 0.4886, 0.9615], ["O", 0.3549, 0.1126, 0.7568], ["Hf", 0.1314, 0.8006, 0.8772], ["O", 0.5948, 0.3669, 0.8571], ["Hf", 0.4185, 0.1789, 0.8438], ["O", 0.1786, 0.6827, 0.7996], ["O", 0.2899, 0.8289, 0.9101], ["O", 0.9648, 0.5177, 0.7353], ["O", 0.5428, 0.8671, 0.6949], ["O", 0.5133, 0.1606, 0.8103], ["O", 0.9976, 0.9827, 0.6414], ["Hf", 0.6613, 0.0067, 0.668], ["O", 0.82, 0.1551, 0.961], ["O", 0.679, 0.8515, 0.6418], ["O", 0.2348, 0.6449, 0.6969], ["O", 0.8525, 0.0286, 0.6836], ["O", 0.3539, 0.6155, 0.9091], ["Hf", 0.5066, 0.2687, 0.7766], ["O", 0.6842, 0.4683, 0.9134], ["Sn", 0.3325, 0.9983, 0.9364], ["O", 0.4708, 0.8399, 0.8049], ["O", 0.8289, 0.3044, 0.9181], ["O", 0.2018, 0.9818, 0.8552], ["Hf", 0.9943, 0.2657, 0.9336], ["O", 0.6616, 0.2745, 0.7528], ["Hf", 0.2527, 0.4134, 0.8903], ["Hf", 0.9271, 0.6767, 0.723], ["O", 0.955, 0.8549, 0.891], ["Sn", 0.5056, 0.3371, 0.9389], ["O", 0.7296, 0.8084, 0.8018], ["O", 0.8895, 0.4126, 0.8226], ["O", 0.8201, 0.6637, 0.6404], ["Hf", 0.4783, 0.1686, 0.6704], ["O", 0.271, 0.548, 0.7447], ["Sn", 0.1744, 0.6994, 0.6613], ["O", 0.6499, 0.8105, 0.9624], ["O", 0.4109, 0.3806, 0.907], ["O", 0.349, 0.1672, 0.9609], ["Hf", 0.5847, 0.5292, 0.8833], ["Sn", 0.7704, 0.8387, 0.8448], ["O", 0.9833, 0.6375, 0.853], ["O", 0.6775, 0.3326, 0.961], ["O", 0.6088, 0.848, 0.8589], ["Sn", 0.8364, 0.8421, 0.6631], ["O", 0.2534, 0.2434, 0.8601], ["Hf", 0.2017, 0.6382, 0.9306], ["Hf", 0.9815, 0.2348, 0.6728], ["O", 0.7591, 0.4719, 0.702], ["O", 0.9805, 0.9737, 0.9595], ["Hf", 0.8412, 0.5039, 0.6612], ["O", 0.358, 0.1715, 0.6403], ["Hf", 0.8546, 0.4932, 0.9335], ["Sn", 0.325, 0.4785, 0.6633], ["O", 0.9385, 0.0184, 0.8471], ["Sn", 0.1009, 0.4624, 0.7201], ["O", 0.1599, 0.4298, 0.8546], ["Sn", 0.7781, 0.4936, 0.8354], ["Hf", 0.3028, 0.4047, 0.8258], ["Hf", 0.5907, 0.5062, 0.7136], ["O", 0.2518, 0.7313, 0.8557], ["Sn", 0.6582, 0.1371, 0.9349], ["O", 0.6754, 0.3447, 0.6419], ["O", 0.3055, 0.6342, 0.6421], ["O", 0.7835, 0.7193, 0.6964], ["O", 0.0164, 0.5046, 0.9599], ["O", 0.3456, 0.6954, 0.9608], ["O", 0.3503, 0.0044, 0.6944], ["O", 0.9414, 0.2614, 0.7233], ["O", 0.2277, 0.8584, 0.6374], ["O", 0.1369, 0.3168, 0.9618], ["Hf", 0.6259, 0.6124, 0.7796], ["O", 0.0187, 0.6613, 0.9137], ["O", 0.4226, 0.5136, 0.8601], ["O", 0.4783, 0.4919, 0.6408], ["O", 0.0081, 0.6831, 0.6829], ["O", 0.4618, 0.5763, 0.6977], ["O", 0.5055, 0.4395, 0.7528], ["O", 0.1772, 0.369, 0.6931], ["O", 0.4687, 0.0404, 0.8606], ["O", 0.4454, 0.5698, 0.8016], ["O", 0.3664, 0.8245, 0.7476], ["O", 0.6471, 0.7038, 0.9045], ["O", 0.4927, 0.0089, 0.9618], ["O", 0.6623, 0.1686, 0.6909], ["Hf", 0.323, 0.6504, 0.7831], ["Sn", 0.6521, 0.928, 0.7794], ["O", 0.8383, 0.1717, 0.6408], ["O", 0.547, 0.736, 0.7558], ["O", 0.1637, 0.8462, 0.9599], ["O", 0.9373, 0.3936, 0.6807], ["O", 0.3722, 0.2816, 0.8096], ["Sn", 0.4243, 0.7163, 0.72], ["Hf", 0.5447, 0.771, 0.9274], ["Hf", 0.9905, 0.84, 0.9346], ["O", 0.6197, 0.9654, 0.9147], ["O", 0.0126, 0.5519, 0.6363], ["O", 0.0916, 0.8413, 0.7366], ["O", 0.1464, 0.3255, 0.6411], ["O", 0.4914, 0.3261, 0.6939], ["O", 0.5287, 0.0314, 0.6419], ["Hf", 0.7853, 0.3116, 0.7208], ["O", 0.7328, 0.6446, 0.8511], ["O", 0.0768, 0.1996, 0.9032], ["O", 0.1033, 0.4455, 0.9121], ["Sn", 0.2941, 0.9481, 0.734], ["Sn", 0.4527, 0.8694, 0.8466], ["Sn", 0.0898, 0.0606, 0.8759], ["O", 0.5022, 0.1667, 0.9175], ["O", 0.7569, 0.638, 0.7466], ["O", 0.8622, 0.6585, 0.9589], ["O", 0.1769, 0.987, 0.9124]]}, "definitions": "The barrier for holes is the channel's valence edge less the insulator's, and that for electrons is the insulator's conduction edge less the channel's. By our own rule, the glass's valence edge passes over one filled level for every 20 anions, which in oxides usually puts it 0.2 to 0.7 eV under the highest, and with nitrogen can put it further. Its conduction edge passes over up to as many empty levels that are spread over fewer than ten atoms.", "run_times": ["r²SCAN and HSE06 on the channel's crystal (4 atoms): 11 s on 16 vCPUs (Intel Xeon).", "melt, quench and vibrations of the glass with PET-MAD, 6 runs (105 atoms): 2,348 to 2,529 s each on 4 vCPUs (AMD EPYC).", "r²SCAN relaxation of the glass in the DFT code, 6 runs (105 atoms): 312 to 804 s each on 16 vCPUs (AMD EPYC, Intel Xeon).", "levels of the glass in the DFT code, once with HSE06 and twice with dielectric-dependent PBE0, 6 runs (105 atoms): 402 to 939 s each on 16 vCPUs (AMD EPYC, Intel Xeon).", "melt and quench of the insulator on the channel with PET-MAD, 10 runs (282 atoms): 832 to 1,632 s each on 16 vCPUs (AMD EPYC, Intel Xeon).", "r²SCAN relaxation of the stack in the DFT code, 10 runs (372 atoms): 363 to 1,098 s each on 16 vCPUs (AMD EPYC, Intel Xeon)."]}